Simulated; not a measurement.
{"property": "capture of carriers at a defect's level", "host": "zinc-blende GaAs", "formula": "GaAs", "space_group": "F-43m", "defect": "an interstitial Ir", "symbol": "Ir_i", "level": "(+2/+1)", "series": ["Capture at the levels of Ir_i in zinc-blende GaAs", "Capture at the (+2/+1) level of Ir_i in zinc-blende GaAs, alone and with a neighbouring defect", "Capture at the (+2/+1) level of interstitials in zinc-blende GaAs", "Capture at the (+2/+1) level of interstitial Ir, in several hosts"], "method": "Every value is calculated by DFT, and not measured, in our plane-wave PAW DFT code. Each is under its method's name: the screened hybrid HSE06; DD-r²SCAN, which is r²SCAN with a share of 1/ε∞ = 0.086 of unscreened exact exchange; the middle-range hybrid HISS; or plain r²SCAN, whose gap is too narrow. The cell has 216 sites, on r²SCAN's lattice, with one mean-value k-point and smooth cutoffs centred on 330 eV (HSE06 and HISS) and 570 eV (DD-r²SCAN and r²SCAN). The defect's runs and the band edges take large frozen cores for As. Each charge's start came from a search of many sites, shapes and spins in r²SCAN and HSE06. HSE06 relaxed those starts. To find two states that a downhill path joins, one charge's structure is then given the other charge and relaxed. Each method relaxed both states at those spins, and followed each along the line through the minima, with closed shells kept unpolarised. Lower electronic states were searched for at both minima's structures, and not at the other points. The points take a looser SCF tolerance than the default, which moved a test's energy by under 0.2 meV. Where the carrier leaves its orbital on the defect, the difference of the two curves is extended as a straight line. Levels have Kumagai and Oba's correction (Phys. Rev. B 89, 195205), and count from that method's own band edges. The ions beyond the cell are added, as a second vibration that a point charge displaces, to the relaxation energies, Huang–Rhys factors, light, barriers and cross-sections. Cross-sections follow Alkauskas, Yan and Van de Walle (Phys. Rev. B 90, 075202), on each method's anharmonic curves. All take HSE06's electron–phonon coupling with the bands within 26 meV of the edge, uncorrected for the cell's charge, and a point charge's Sommerfeld factor at HSE06's harmonic mean mass. That analysis is by our own code. There is no spin–orbit coupling, dispersion term, vibrational entropy or narrowing of the gap by vibrations.", "lab_check": {"result": "This kind missed most of the marks that were set before it was compared with measurements. Only its levels passed. The figures are HSE06's, mostly for Si, Ge and GaN, and no gate oxide or silicon nitride was checked.", "levels": "Passed in HSE06 and DD-r²SCAN, and missed in the other two. 55 of 57 were found, and missed by 0.13 eV on average (10% of the gap), and by up to 0.67. DD-r²SCAN's missed by 0.13, HISS's by 0.18 and r²SCAN's by 0.28. Differences within a host missed by 0.14 eV, which is 90% of their mean size, though those over 0.2 eV had the right sign in 93% of pairs. The only three in oxides (Ga₂O₃ and ZnO) were all about 0.4 eV too shallow (34 to 71% of their depth). HSE06's gaps of GaN and AlN are 8% too narrow, and the other hybrids' 5 to 16% too wide. Oxides' gaps may be further off.", "relaxation_energies": "Missed. 20 were too large by 0.17 eV on average (53% of the measured mean), as an offset and not a factor, and the other hybrids' were larger still. In GaN about 0.07 eV of that comes from how the measured ones are defined. Changes within a host were good to 28%, and those over 0.1 eV had the right sign in 96% of pairs. Ten phonon energies were 37% too low, largely as they leave out the ions beyond the cell.", "light": "Missed. All 16 energies were too low, by 0.45 eV on average (17%; DD-r²SCAN's missed by 12% and HISS's by 11%) and by up to 1.3 in ZnO, though changes over 0.2 eV within a host all had the right sign. Ten widths in GaN were within 11% on average, but their order was unreliable.", "cross_sections": "Missed badly. 30 of 44 got a value. The 16 that release under three times their relaxation energy were off by a median factor of 10, and by up to 10⁵. The other 14 were off by a median factor of about 6,000, and by up to 10¹⁰ or more, nearly all too low, as were all 7 at attractive centres.", "barriers": "Missed. The cross-sections' own had a value for only 11, which missed by 0.02 eV on average, or as much as their size. Of the 16 classical barriers on the curves, 8 were under 0.1 eV, and the rest were 0.12 to 2.3 eV. So a high barrier or a small cross-section here doesn't show that the real capture is slow."}, "known_error": "A random sample, of 69 levels of 25 defects, was repeated in HSE06 in a cell about twice as large, at one k-point. In gaps over 2 eV the levels moved by 0.3% of the gap on average, the relaxation energies by 1.5% of their mean and the barriers by 5% of theirs. In narrower gaps those were 1.3%, 7% and 27%, the last mostly in a few cases. Cross-sections typically moved under twofold, but at worst by over 10⁵ (in Ge). By the later, fuller set of those repeats, about one in nine distances between the minima, and one in seven Huang–Rhys factors, moved by 10% or more. Searching 26 crossings in all coordinates changed their barriers by about 20% of their mean, and lowered 5 by over 0.1 eV. In a small cell, VASP's HSE06 repeated 172 sums of the two relaxation energies to 0.3% of their mean in the wider gaps, and to 0.5% in the narrower. In one more it ended in another electronic state, and was 55% higher. A barrier that rests on an extended curve is rough. Searching 47 defects again, with three times the random moves, found a state that was over 0.1 eV lower at 5 of their 154 stable charges (3%), all in oxides.", "definitions": "Q is the mass-weighted distance along the straight line from the higher charge's minimum (x = 0) to the lower's (x = 1). A charge's relaxation energy is its energy at the other's structure above its own minimum. Its phonon energy is from the cell's curvature along Q about that minimum, and its Huang–Rhys factor counts the phonons in its relaxation. A barrier on the curves is the least classical energy at which the two states meet, with the carrier at its band's edge. Tunnelling or a crossing off the line can make a real activation energy far lower, and a repulsive centre's field adds to it. Marcus's is (released − λ)²/4λ, for the mean relaxation energy λ, where the two are within twofold. A capture is inverted if it releases more than the final charge's relaxation energy. Light's energies are vertical ones, between the level and that band's edge. They're given where they lie in the gap and both charges keep the carrier on the defect, and don't show that it glows. A width is at half height, for a Gaussian. It takes one vibration along the line for all those in the cell, and so is narrower than they would give wherever soft and stiff ones both take part. A cross-section is for direct capture by many phonons alone, into one final structure, and is the coefficient over √(3kT/m), with the density-of-states mass. It leaves out capture through excited or hydrogen-like states, other vibrations, Auger capture and light, so a real one can be far larger. The carrier is taken to be in its band, though many oxides trap holes by themselves. A host's atom between the sites, with an empty site beside it, has sometimes just swung aside by about 1 Å, with its bonds whole. A small v is a vacancy.", "notes_with_values_in_HSE06_unless_they_name_another_method": ["Some of these results are doubtful; see the notes after them."], "band_gap_eV": {"HSE06": 1.35, "DD-r²SCAN": 1.35, "HISS": 1.72, "r²SCAN": 0.96}, "level_above_valence_band_eV": {"HSE06": 0.16, "DD-r²SCAN": 0.19, "HISS": 0.16, "r²SCAN": 0.09}, "distance_between_the_minima_u½Å": {"HSE06": 2.09, "DD-r²SCAN": 1.97, "HISS": 2.22, "r²SCAN": 1.82}, "longest_move_of_an_atom_Å": {"HSE06": 0.08, "DD-r²SCAN": 0.07, "HISS": 0.09, "r²SCAN": 0.07}, "part_of_each_relaxation_energy_from_ions_beyond_the_cell_eV": 0.01, "states": [{"charge": 2, "net_spin_μB": 1, "structure_in_HSE06": "One Ga lies between the sites, with 1 Ir at 2.43 Å, 6 As at 2.66 to 3.01 Å and 3 Ga at 2.67 to 2.70 Å. One Ir lies on a 4-fold site of Ga, with 4 As at 2.42 to 2.46 Å and 1 Ga at 2.43 Å. Those two atoms are 2.43 Å apart.", "relaxation_energy_eV": {"HSE06": 0.11, "DD-r²SCAN": 0.1, "HISS": 0.13, "r²SCAN": 0.08}, "phonon_energy_meV": {"HSE06": 13, "DD-r²SCAN": 13, "HISS": 14, "r²SCAN": 13}, "Huang_Rhys_factor": {"HSE06": 7.4, "DD-r²SCAN": 6.6, "HISS": 8.7, "r²SCAN": 5.6}}, {"charge": 1, "net_spin_μB": 2, "structure_in_HSE06": "One Ga lies between the sites, with 1 Ir at 2.41 Å, 6 As at 2.69 to 3.00 Å and 3 Ga at 2.70 Å. One Ir lies on a 4-fold site of Ga, with 1 Ga at 2.41 Å and 4 As at 2.44 to 2.47 Å. Those two atoms are 2.41 Å apart.", "relaxation_energy_eV": {"HSE06": 0.11, "DD-r²SCAN": 0.1, "HISS": 0.14, "r²SCAN": 0.09}, "phonon_energy_meV": {"HSE06": 14, "DD-r²SCAN": 14, "HISS": 14, "r²SCAN": 14}, "Huang_Rhys_factor": {"HSE06": 7.6, "DD-r²SCAN": 6.8, "HISS": 8.9, "r²SCAN": 5.8}}], "electron_capture": {"reaction": "Ir_i(+2) + e⁻ → Ir_i(+1)", "centre": "attractive", "energy_released_eV": {"HSE06": 1.19, "DD-r²SCAN": 1.16, "HISS": 1.56, "r²SCAN": 0.87}, "barrier_on_the_curves_eV": {"HSE06": 2.49, "DD-r²SCAN": 2.48, "HISS": "over 2.5", "r²SCAN": 1.53}, "Marcus's_barrier_eV": {"HSE06": "over 2.5", "DD-r²SCAN": "over 2.5", "HISS": "over 2.5", "r²SCAN": 1.81}, "emitted_light_eV": {"HSE06": 1.08, "DD-r²SCAN": 1.06, "HISS": 1.42, "r²SCAN": 0.78}, "its_width_at_0_K_eV": {"HSE06": 0.1, "DD-r²SCAN": 0.1, "HISS": 0.11, "r²SCAN": 0.09}, "absorbed_light_that_frees_the_carrier_eV": {"HSE06": 1.3, "DD-r²SCAN": 1.26, "HISS": 1.69, "r²SCAN": 0.95}, "doubts_on_the_cross_section": "In HSE06 the capture releases over three times its relaxation energy, where one vibration gives far too little, and other routes usually take over. The coupling along the line is very weak, as it is where symmetry forbids it, so other vibrations, or a band just past the edge, may carry the capture. The coupling is that of one of several orbitals of nearly the same energy, so the carrier's own may differ. An attractive centre often captures much faster through its hydrogen-like states.", "direct_multiphonon_cross_section_at_300_K_cm²": {"HSE06": "under 1e-24", "DD-r²SCAN": "under 1e-24", "HISS": "under 1e-24", "r²SCAN": "under 1e-24"}, "in_HSE06": {"coupling_eV_per_u½Å": 0.0002, "coupling_taken_at": "Ir_i(+1)", "Sommerfeld_factor_at_300_K": 5.9}}, "hole_capture": {"reaction": "Ir_i(+1) + h⁺ → Ir_i(+2)", "centre": "repulsive", "energy_released_eV": {"HSE06": 0.16, "DD-r²SCAN": 0.19, "HISS": 0.16, "r²SCAN": 0.09}, "barrier_rests_on_an_extended_curve_in": "HSE06, DD-r²SCAN, HISS and r²SCAN", "barrier_on_the_curves_eV": {"HSE06": 0.01, "DD-r²SCAN": 0.02, "HISS": 0.0, "r²SCAN": 0.0}, "Marcus's_barrier_eV": {"HSE06": 0.01, "DD-r²SCAN": 0.02, "HISS": 0.0, "r²SCAN": 0.0}, "emitted_light_eV": {"HSE06": 0.05, "DD-r²SCAN": 0.09}, "absorbed_light_that_frees_the_carrier_eV": {"HSE06": 0.27, "DD-r²SCAN": 0.29, "HISS": 0.3, "r²SCAN": 0.18}, "direct_multiphonon_cross_section_at_300_K_cm²": {"HSE06": 2.3e-15, "DD-r²SCAN": 1.6e-15, "HISS": 2.4e-15, "r²SCAN": 2e-15}, "its_range_among_the_hybrids_in_decades": 0.2, "in_HSE06": {"coupling_eV_per_u½Å": 0.015, "coupling_taken_at": "Ir_i(+2)", "Sommerfeld_factor_at_300_K": 0.13, "coefficient_at_300_K_cm³_per_s": 3.6e-08, "cross_section_cm²": {"150 K": 1.5e-15, "450 K": 2.5e-15}, "its_activation_energy_near_300_K_eV": 0.01}}, "agreement_between_methods": {"the_level_lies": {"in the gap's lower half": "HSE06, DD-r²SCAN, HISS and r²SCAN"}, "the_lower_barrier_on_the_curves_is": {"the hole's": "HSE06, DD-r²SCAN, HISS and r²SCAN"}, "the_electron's_capture_is": {"inverted": "HSE06, DD-r²SCAN, HISS and r²SCAN"}, "the_hole's_capture_is": {"inverted": "HSE06, DD-r²SCAN, HISS and r²SCAN"}, "range_of_λ_among_the_hybrids_as_percent_of_its_mean": 29}, "atoms_in_HSE06": {"orbital_that_takes_the_carrier": "By Löwdin's projections at x = 0.5 and one k-point, which can make like atoms differ, it has 28% on Ir1 (mostly d), 15% on As1 (mostly p) and 14% on As2 (mostly p), and 11% on the half of the atoms that is furthest from the defect.", "bonds_and_near_distances_that_change_most_Å_from_+2_to_+1": ["Ga5–As2 2.507 → 2.455", "Ga6–As1 2.506 → 2.455", "Ga1–As7 2.737 → 2.687", "As5–Ga1 2.661 → 2.700", "Ga1–As6 2.667 → 2.700", "Ga3–As7 2.572 → 2.605"], "columns": "atom | place at x = 0, in Å from the defect's middle | move to x = 1, in Å | moments at x = 0 and 1, in μB | Bader charges likewise", "nearest_atoms": ["Ir1 | 0.71 0.69 0.71 | 0.01 -0.02 0.02 | 0.46 0.95 | -0.40 -0.39", "Ga1 | -0.71 -0.69 -0.71 | 0.04 -0.03 0.05 | 0.00 0.01 | 0.71 0.71", "As1 | -0.53 -0.66 2.29 | -0.06 0.04 0.04 | 0.05 0.14 | -0.44 -0.53", "As2 | 2.29 -0.67 -0.52 | 0.04 0.04 -0.06 | 0.05 0.14 | -0.45 -0.53", "As3 | -0.60 2.29 -0.59 | 0.02 -0.01 0.01 | 0.12 0.13 | -0.54 -0.53", "As4 | 2.14 2.09 2.14 | 0.01 0.01 0.01 | 0.02 0.04 | -0.59 -0.59", "As5 | -0.56 -0.60 -3.37 | 0.01 0.00 0.01 | 0.00 0.00 | -0.85 -0.85", "As6 | -3.37 -0.59 -0.56 | 0.01 0.00 0.01 | 0.00 0.00 | -0.85 -0.85", "Ga2 | -2.13 1.08 -2.12 | 0.03 -0.01 0.03 | 0.01 0.01 | 0.71 0.71", "Ga3 | 1.08 -2.16 -2.09 | 0.04 0.02 -0.01 | 0.00 0.01 | 0.71 0.71", "Ga4 | -2.09 -2.16 1.08 | -0.01 0.02 0.04 | 0.00 0.01 | 0.71 0.71", "As7 | -0.56 -3.42 -0.56 | 0.01 0.02 0.01 | 0.00 0.00 | -0.84 -0.85", "Ga5 | 3.69 0.84 -1.96 | 0.03 -0.02 -0.04 | 0.00 0.03 | 0.80 0.81", "Ga6 | -1.97 0.84 3.69 | -0.04 -0.03 0.03 | 0.01 0.03 | 0.80 0.81"]}, "curves_in_HSE06": {"columns": "x | Q in u½Å | the cell's energy in eV above its own minimum, of Ir_i(+2) | of Ir_i(+1). Brackets mark a point that the curve leaves out, as one charge's electrons are changing their state there or before it, and a dash one that wasn't obtained.", "points": ["-5.47 | -11.45 | 2.585 | 3.698", "-3.97 | -8.30 | 1.391 | 2.251", "-2.57 | -5.38 | 0.594 | 1.197", "-1.23 | -2.58 | 0.139 | 0.481", "0.00 | 0.00 | 0.000 | 0.099", "0.25 | 0.52 | 0.006 | 0.056", "0.50 | 1.05 | 0.023 | 0.025", "0.75 | 1.57 | 0.052 | 0.006", "1.00 | 2.09 | 0.092 | 0.000", "2.19 | 4.57 | (0.373) | 0.144", "3.41 | 7.14 | – | 0.607", "4.64 | 9.71 | – | 1.405", "5.92 | 12.39 | – | 2.599"]}, "host_crystal": {"primitive_cell_Å": ["2.8340 -2.8341 0.0000", "-2.8340 0.0000 -2.8340", "2.8340 2.8341 0.0000"], "supercell_matrix": [[3, 6, 3], [3, 0, 3], [3, 0, -3]], "nearest_image_Å": 17, "means_over_directions_in_r²SCAN": {"optical_permittivity": 11.67, "static_permittivity": 13.6, "mean_longitudinal_optical_phonon_meV": 36}, "masses_of_one_band_and_valley_in_HSE06": {"electron": {"density_of_states": 0.061, "harmonic_mean": 0.061}, "hole": {"density_of_states": 0.58, "harmonic_mean": 0.13}}}, "notes_on_the_results": {"notes_with_values_in_HSE06_unless_they_name_another_method": ["In Ir_i(+2) the added Ir has taken a site of Ga, and the atom between the sites is the Ga that it ousted.", "In Ir_i(+1) the added Ir has taken a site of Ga, and the atom between the sites is the Ga that it ousted.", "In the search for starts Ir_i(+1) had another spin within 0.1 eV, so its spin is undecided.", "In this host bonds that should be equal can come out slightly unequal. "]}, "run_times": ["HSE06 relaxation and search for lower electronic states in our DFT code, 3 runs (217 atoms): 40 to 45 s each on one H100.", "HSE06 in our DFT code: both charges' relaxations, the points of both curves, and the searches for lower electronic states (217 atoms): 384 s on one H100.", "HSE06 relaxation of the perfect supercell, and band edges in the primitive cell, in our DFT code (216 atoms): 11 s on one H200.", "HSE06 electron–phonon couplings with the band edges in our DFT code (217 atoms): 287 s on one H100.", "DD-r²SCAN in our DFT code: both charges' relaxations, the points of both curves, and the searches for lower electronic states (217 atoms): 802 s on one H100.", "DD-r²SCAN relaxation of the perfect supercell, and band edges in the primitive cell, in our DFT code (216 atoms): 19 s on one H200.", "HISS in our DFT code: both charges' relaxations, the points of both curves, and the searches for lower electronic states (217 atoms): 422 s on one H100.", "HISS relaxation of the perfect supercell, and band edges in the primitive cell, in our DFT code (216 atoms): 22 s on one H200.", "r²SCAN in our DFT code: both charges' relaxations, the points of both curves, and the searches for lower electronic states (217 atoms): 3,892 s on 32 vCPUs (AMD EPYC).", "r²SCAN relaxation of the perfect supercell, and band edges in the primitive cell, in our DFT code (216 atoms): 72 s on 32 vCPUs (AMD EPYC)."]}